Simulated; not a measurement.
{"formula": "C8H7KO2Se", "space_group": "P2_1/c", "property": "effective masses", "method": {"name": "r²SCAN+rVV10 without spin–orbit coupling or phonons, as the bare bands' conductivity masses, averaged over each edge's carriers at 300 K", "program": "The DFT code and BoltzTraP2 26.3.1"}, "notes": ["The layers lie in the bc plane.", "A carrier's mass is the harmonic mean over directions.", "The distance to the next band is the least at one k-point, among the states within 0.1 eV of the edge.", "A density-of-states mass gives the effective density of states at 300 K, and can lie under the conductivity mass where a band isn't parabolic.", "Coordinates of k are in the reciprocal axes of the conventional cell.", "The remaining notes are on the crystal's structure and ground state.", "The gap in r²SCAN+rVV10 is typically 20 to 30% too narrow, by our tests."], "caution": "Some of these results are doubtful; see the notes after them.", "structure": {"cell": {"a": 15.015, "b": 6.972, "c": 8.417, "beta": 100.48}, "sites": [["K", "4e", 0.0632, 0.1215, 0.313], ["H", "4e", 0.2427, 0.1272, 0.1721], ["H", "4e", 0.2654, 0.654, 0.4137], ["H", "4e", 0.3385, 0.2223, 0.3059], ["H", "4e", 0.3347, 0.5266, 0.7492], ["H", "4e", 0.431, 0.0773, 0.4933], ["H", "4e", 0.4337, 0.6266, 0.4749], ["H", "4e", 0.5154, 0.5097, 0.262], ["C", "4e", 0.1531, 0.5793, 0.1327], ["C", "4e", 0.2544, 0.5628, 0.1693], ["C", "4e", 0.2952, 0.0971, 0.2761], ["C", "4e", 0.3009, 0.0046, 0.55], ["C", "4e", 0.3027, 0.6061, 0.3221], ["C", "4e", 0.3948, 0.0236, 0.584], ["C", "4e", 0.3967, 0.5887, 0.3562], ["C", "4e", 0.4423, 0.5244, 0.2369], ["O", "4e", 0.1065, 0.0584, 0.6611], ["O", "4e", 0.2489, 0.0514, 0.4055], ["Se", "4e", 0.1055, 0.6902, 0.5367]], "relaxed_in": "r²SCAN+rVV10", "starting_structure": "a measured one from the Crystallography Open Database"}, "values": {"electron_mass_mₑ": 22, "electron_masses_by_direction_mₑ": {"at 15° from a": 14, "along b": 23, "at 15° from the normal to the ab plane": 44}, "electron_mass_within_layers_mₑ": 26, "electron_density_of_states_mass_mₑ": 14, "effective_density_of_conduction_states_at_300_K_per_cm3": 1.4e+21, "conduction_bottom_at": "near k = (0.4, 0, −0.27)", "distance_to_the_next_conduction_band_eV": 0.0, "hole_mass_mₑ": 6.4, "hole_masses_by_direction_mₑ": {"along b": 4.8, "at 2° from the normal to the ab plane": 6.6, "at 2° from a": 9.0}, "hole_mass_within_layers_mₑ": 5.6, "hole_density_of_states_mass_mₑ": 4.2, "effective_density_of_valence_states_at_300_K_per_cm3": 2.1e+20, "valence_top_at": "Γ", "distance_to_the_next_valence_band_eV": 0.0}, "ground_state": {"method": "r²SCAN+rVV10", "program": "dft", "energy_above_hull_meV_per_atom": 214, "magnetic_order": "none"}, "notes_on_the_results": {"notes": ["HSE06 puts the conduction bottom at zone-boundary point k = (0.5, 0, 0), so the electrons' masses may differ from these."], "on_the_method": {"known_error": "We have no test on bands as narrow as its electrons' and holes', whose masses depend strongly on the functional, and whose real carriers often hop as small polarons."}}, "run_times": {"this_property": ["r²SCAN+rVV10 single point with band energies, 6 runs (76 atoms, 12 k-points): from 9 s (bands at 1 k-point) to 1.8 min (bands at 320 k-points) on 16 vCPUs (AMD EPYC), summing to 6.1 min.", "BoltzTraP2, band interpolation and Boltzmann transport (76 atoms, 14 bands, 249 irreducible k-points): 3 s on 4 vCPUs (AMD EPYC).", "Together these used 97 vCPU-minutes."]}}